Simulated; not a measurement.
{"formula": "Sc5MgAg3", "space_group": "P6_3/mcm", "property": "plasma frequency and Fermi velocity", "method": {"name": "r²SCAN", "program": "The DFT code and BoltzTraP2 26.3.1", "known_error": "In our tests on 28 metals, its plasma frequencies missed the measured ones by 13% in the median and were mostly too high, most of all in the magnets Fe and FeSn, at 1.7 and 2.6 times the measured."}, "notes": ["BoltzTraP2 interpolated the bands from 15972 irreducible k-points. The sums over the Fermi surface are at 300 K, without spin–orbit coupling. The plasma frequency is Drude's, unscreened. All electrons are taken to have one mean free path λ, which isn't calculated. Correlations that make electrons heavier are left out.", "These are the figures of the magnetic order that is given, and can change much with that order."], "caution": "The crystal's structure or ground state is in some doubt; see the notes after the results.", "values": {"plasma_frequency_eV": 1.95, "rms_fermi_velocity_1e5_m_per_s": 1.65, "resistivity_times_mean_free_path_1e-16_ohm_m2": 23.8, "lowest_plasma_frequency_eV": 1.76, "highest_plasma_frequency_eV": 2.3, "resistivity_times_mean_free_path_along_best_axis_1e-16_ohm_m2": 17.0, "resistivity_times_mean_free_path_along_worst_axis_1e-16_ohm_m2": 29.6, "spin_polarisation_of_current_percent": 21}, "structure": {"cell": {"a": 8.466, "c": 6.159}, "sites": [["Sc", "4d", "1/3", "2/3", 0], ["Sc", "6g", 0.3288, 0, 0.25], ["Mg", "2b", 0, 0, 0], ["Ag", "6g", 0.6573, 0, 0.25]], "relaxed_in": "r²SCAN", "starting_structure": "a calculated one from the Alexandria database"}, "ground_state": {"method": "r²SCAN", "program": "dft", "energy_above_hull_meV_per_atom": 63, "magnetic_order": "ferromagnetic", "kind_of_order_is_decided_in_this_method": false}, "notes_on_the_results": {"notes": ["The plasma frequency is 1.76 eV in the ab plane and 2.30 along c, with a root mean square of 1.95.", "The resistivity times λ is 29.6 × 10⁻¹⁶ Ω m² in the ab plane and 17.0 along c, with a harmonic mean of 23.8.", "The mean plasma frequency is 1.52 eV for the majority spin and 1.22 eV for the minority spin, which add in squares. In these sums the two spins have 0.83 and 0.31 states per eV and atom, with root-mean-square velocities of 1.50 and 1.99 × 10⁵ m/s. With one relaxation time, the current's spin polarisation is 21%, in favour of the majority spin.", "The remaining notes are on the crystal's structure and ground state.", "The magnetic order is undecided, since the lowest states are too close to rank with confidence. DFT often gives a metal weak moments that the real one lacks, so this one's may not be real."]}, "run_times": {"this_property": ["r²SCAN single point with band energies, 80 runs (18 atoms, 288 k-points, spin-polarised): from 70 s (bands at 357 k-points) to 3.9 min (bands at 363 k-points) on 16 vCPUs (Intel Xeon), summing to 2.9 h.", "BoltzTraP2, band interpolation and Boltzmann transport, 6 runs (18 atoms): from 6 s (29 bands, 60 irreducible k-points) to 68 s (29 bands, 2,112 irreducible k-points) on 4 vCPUs, summing to 2.0 min.", "BoltzTraP2, band interpolation and Boltzmann transport, 2 runs (18 atoms, 30 bands): 4.1 min (5,704 irreducible k-points) and 31 min (15,972 irreducible k-points) on 32 vCPUs.", "Together these used 65 vCPU-hours."]}}